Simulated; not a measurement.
{"formula": "PrBS3", "space_group": "Pna2_1", "property": "phonon spectrum", "method": {"name": "harmonic phonons by finite displacements in r²SCAN", "program": "Our DFT code for the forces and phonopy 4.13 for the dynamical matrices, with our own scripts for the force constants, their interpolation and the sums", "known_error": "In our tests of r²SCAN on insulators without moments, the highest optical frequency at Γ, without any longitudinal shift, was typically 1.3% from the measured one (91 crystals) and the entropy at 298 K 1.2% (62), with nine in ten within about 6 and 4%, but one soft polar mode was 30% too low. Those tests had phonopy's usual interpolation, and not this one, which hasn't been tested against measurement. It's least sure for the softest sound waves, which it can make too stiff or too soft, and so for the displacements, above all in layers, chains or molecules."}, "notes": ["The force constants are from frozen waves at 8 distinct wavevectors, on a superlattice that is at least 12 Å across.", "The LO–TO splitting is from Born charges and ε∞ found by perturbation theory in our DFT code with r²SCAN.", "The optical frequencies at Γ are without the shift of the longitudinal modes.", "The sums over the modes are given whether or not the crystal survives to each temperature, and leave out anharmonicity and thermal expansion.", "The sums also lack the part of the 4f electrons that are held in the core.", "An instability between the calculated wavevectors could be missed, as could a weak one to a uniform strain.", "The Debye temperature is that of a Debye spectrum with the same mean frequency, and can lie far from the usual one, which rests on the sound waves.", "Wavevectors q are in the reciprocal axes of the conventional cell.", "Our tests of these vibrations against measurement had no crystal with a partly filled 4f shell in the core.", "The remaining notes are on the crystal's structure and ground state.", "Pr is calculated as trivalent, with its 4f electrons held in the core, so their moment and levels are left out. Its PAW file is pslibrary's, regenerated with an added f projector that was set by agreement with VASP.", "The gap in r²SCAN is usually too narrow, but the 4f levels that are left out, above all Pr's and Tb's, can really lie inside a wide gap, and make the real one narrower still."], "values": {"has_imaginary_modes": false, "highest_frequency_cm-1": 891, "optical_frequencies_at_gamma_cm-1": [73, 76, 78, 83, 90, 94, 95, 108, 120, 120, 123, 132, 134, 137, 139, 144, 145, 151, 153, 159, 162, 169, 172, 176, 176, 186, 191, 197, 198, 203, 212, 223, 228, 272, 273, 282, 284, 307, 315, 318, 333, 430, 434, 434, 435, 458, 458, 461, 462, 813, 816, 821, 825, 855, 869, 875, 878], "highest_longitudinal_frequency_at_gamma_cm-1": 891, "frequencies_at_zone_boundary_cm-1": {"q = (1/2, 1/2, 0)": [45, 45, 65, 65, 82, 82, 96, 96, 99, 99, 112, 112, 118, 118, 134, 134, 144, 144, 144, 144, 157, 157, 160, 160, 174, 174, 176, 176, 200, 200, 206, 206, 213, 213, 223, 223, 283, 283, 288, 288, 316, 316, 317, 317, 434, 434, 436, 436, 457, 457, 459, 459, 829, 829, 830, 830, 864, 864, 869, 869], "q = (1/2, 0, 0)": [51, 51, 59, 59, 78, 78, 83, 83, 96, 96, 111, 111, 115, 115, 128, 128, 139, 139, 147, 147, 157, 157, 163, 163, 173, 173, 178, 178, 198, 198, 199, 199, 210, 210, 223, 223, 275, 275, 277, 277, 313, 313, 327, 327, 432, 432, 435, 435, 458, 458, 460, 460, 815, 815, 826, 826, 864, 864, 887, 887], "q = (0, 0, 1/2)": [51, 51, 54, 54, 81, 81, 85, 85, 90, 90, 102, 102, 123, 123, 126, 126, 143, 143, 144, 144, 153, 153, 159, 159, 175, 175, 182, 182, 187, 187, 195, 195, 217, 217, 231, 231, 273, 273, 285, 285, 317, 317, 326, 326, 432, 432, 435, 435, 459, 459, 460, 460, 818, 818, 821, 821, 874, 874, 878, 878], "q = (1/2, 1/2, 1/2)": [53, 53, 55, 55, 81, 81, 86, 86, 108, 108, 109, 109, 128, 128, 137, 137, 143, 143, 145, 145, 156, 156, 164, 164, 171, 171, 172, 172, 203, 203, 204, 204, 213, 213, 220, 220, 280, 280, 292, 292, 313, 313, 317, 317, 434, 434, 436, 436, 457, 457, 458, 458, 823, 823, 834, 834, 865, 865, 869, 869], "q = (0, 1/2, 0)": [56, 56, 65, 65, 79, 79, 89, 89, 103, 103, 110, 110, 124, 124, 137, 137, 144, 144, 145, 145, 153, 153, 162, 162, 165, 165, 175, 175, 196, 196, 209, 209, 216, 216, 224, 224, 283, 283, 290, 290, 310, 310, 321, 321, 433, 433, 437, 437, 458, 458, 459, 459, 825, 825, 837, 837, 860, 860, 867, 867], "q = (1/2, 0, 1/2)": [56, 56, 56, 56, 75, 75, 75, 75, 108, 108, 108, 108, 119, 119, 119, 119, 143, 143, 143, 143, 159, 159, 159, 159, 176, 176, 176, 176, 195, 195, 195, 195, 220, 220, 220, 220, 277, 277, 277, 277, 321, 321, 321, 321, 434, 434, 434, 434, 459, 459, 459, 459, 820, 820, 820, 820, 877, 877, 877, 877], "q = (0, 1/2, 1/2)": [59, 59, 66, 66, 69, 69, 84, 84, 98, 98, 109, 109, 132, 132, 138, 138, 145, 145, 148, 148, 154, 154, 160, 160, 169, 169, 180, 180, 193, 193, 208, 208, 215, 215, 222, 222, 278, 278, 294, 294, 308, 308, 322, 322, 434, 434, 436, 436, 458, 458, 459, 459, 822, 822, 834, 834, 860, 860, 871, 871]}, "dispersion_cm-1": {"(ζ, 0, 0)": {"ζ = 0": [0, 0, 0, 73, 76, 78, 83, 91, 95, 96, 108, 120, 120, 123, 134, 137, 137, 139, 145, 149, 151, 159, 162, 169, 172, 174, 176, 186, 186, 191, 198, 203, 205, 212, 223, 228, 273, 273, 282, 284, 307, 317, 318, 333, 430, 434, 435, 436, 458, 458, 461, 462, 813, 816, 825, 829, 855, 869, 878, 891], "ζ = 1/4*": [29, 32, 43, 71, 74, 77, 82, 90, 95, 98, 107, 116, 118, 124, 126, 134, 138, 139, 144, 151, 156, 156, 159, 167, 172, 175, 177, 180, 190, 197, 198, 203, 206, 212, 223, 226, 273, 274, 280, 281, 309, 316, 321, 332, 431, 434, 434, 436, 458, 458, 460, 461, 814, 816, 825, 828, 859, 868, 881, 890], "ζ = 1/2": [51, 51, 59, 59, 78, 78, 83, 83, 96, 96, 111, 111, 115, 115, 128, 128, 139, 139, 147, 147, 157, 157, 163, 163, 173, 173, 178, 178, 198, 198, 199, 199, 210, 210, 223, 223, 275, 275, 277, 277, 313, 313, 327, 327, 432, 432, 435, 435, 458, 458, 460, 460, 815, 815, 826, 826, 864, 864, 887, 887]}, "(0, ζ, 0)": {"ζ = 0": [0, 0, 0, 73, 76, 78, 83, 91, 94, 108, 112, 120, 123, 124, 132, 134, 139, 143, 145, 147, 151, 153, 160, 162, 169, 172, 176, 186, 190, 191, 197, 203, 206, 212, 223, 228, 273, 282, 284, 290, 307, 315, 319, 333, 430, 434, 434, 435, 458, 458, 461, 462, 816, 821, 825, 840, 855, 869, 875, 878], "ζ = 1/4*": [35, 42, 59, 71, 73, 78, 87, 88, 95, 105, 112, 118, 123, 128, 131, 134, 138, 143, 146, 150, 155, 156, 157, 162, 166, 171, 175, 179, 192, 193, 199, 211, 213, 215, 221, 224, 276, 286, 287, 288, 310, 312, 317, 329, 431, 433, 436, 436, 458, 458, 459, 461, 821, 822, 831, 839, 858, 864, 872, 872], "ζ = 1/2": [56, 56, 65, 65, 79, 79, 89, 89, 103, 103, 110, 110, 124, 124, 137, 137, 144, 144, 145, 145, 153, 153, 162, 162, 165, 165, 175, 175, 196, 196, 209, 209, 216, 216, 224, 224, 283, 283, 290, 290, 310, 310, 321, 321, 433, 433, 437, 437, 458, 458, 459, 459, 825, 825, 837, 837, 860, 860, 867, 867]}, "(0, 0, ζ)": {"ζ = 0": [0, 0, 0, 73, 76, 78, 83, 91, 94, 95, 108, 120, 121, 123, 132, 134, 137, 140, 143, 151, 153, 158, 159, 162, 169, 176, 176, 181, 186, 193, 197, 198, 203, 223, 228, 233, 273, 273, 282, 287, 315, 318, 318, 333, 430, 434, 434, 436, 458, 458, 461, 462, 813, 820, 821, 825, 869, 875, 878, 881], "ζ = 1/4*": [27, 29, 45, 70, 71, 78, 81, 88, 92, 97, 105, 121, 121, 123, 124, 131, 139, 141, 143, 149, 153, 156, 158, 160, 171, 176, 179, 181, 184, 193, 194, 196, 209, 222, 229, 233, 273, 273, 283, 287, 315, 318, 320, 331, 431, 433, 434, 435, 458, 459, 460, 461, 815, 820, 821, 823, 871, 876, 877, 880], "ζ = 1/2": [51, 51, 54, 54, 81, 81, 85, 85, 90, 90, 102, 102, 123, 123, 126, 126, 143, 143, 144, 144, 153, 153, 159, 159, 175, 175, 182, 182, 187, 187, 195, 195, 217, 217, 231, 231, 273, 273, 285, 285, 317, 317, 326, 326, 432, 432, 435, 435, 459, 459, 460, 460, 818, 818, 821, 821, 874, 874, 878, 878]}}, "density_of_states": {"bin_width_cm-1": 50, "percent_of_modes": [2, 13, 18, 18, 9, 7, 7, 0, 7, 7, 0, 0, 0, 0, 0, 0, 7, 7]}, "mean_frequency_cm-1": 297, "mean_frequency_by_element_cm-1": {"Pr": 104, "B": 629, "S": 250}, "debye_temperature_of_the_mean_frequency_K": 569, "widest_gap_cm-1": 351, "branch_groups": [{"branches": 36, "range_cm-1": [0, 233], "kinetic_energy_percent": {"S": 63, "Pr": 33}}, {"branches": 4, "range_cm-1": [272, 294], "kinetic_energy_percent": {"S": 95}}, {"branches": 4, "range_cm-1": [307, 333], "kinetic_energy_percent": {"S": 96}}, {"branches": 4, "range_cm-1": [430, 437], "kinetic_energy_percent": {"B": 62, "S": 38}}, {"branches": 4, "range_cm-1": [457, 462], "kinetic_energy_percent": {"S": 76, "B": 24}}, {"branches": 4, "range_cm-1": [813, 840], "kinetic_energy_percent": {"B": 84, "S": 16}}, {"branches": 4, "range_cm-1": [855, 891], "kinetic_energy_percent": {"B": 84, "S": 16}}], "zero_point_energy_meV_per_atom": 55.2, "vibrational_free_energy_meV_per_atom": {"50 K": 55, "100 K": 52, "200 K": 37, "298 K": 14, "600 K": -95, "1000 K": -296}, "vibrational_entropy_J_per_K_mol_atoms": {"50 K": 2.7, "100 K": 8.5, "200 K": 18.8, "298 K": 26.4, "600 K": 41.9, "1000 K": 54.1}, "isochoric_heat_capacity_J_per_K_mol_atoms": {"50 K": 5.3, "100 K": 11.7, "200 K": 17.7, "298 K": 20.4, "600 K": 23.4, "1000 K": 24.3}, "isochoric_specific_heat_at_298_K_J_per_g_K": 0.411, "mean_on_site_force_constant_N_per_m": {"Pr": 112, "B": 296, "S": 165}, "rms_displacement_along_one_axis_at_298_K_Å": {"Pr": 0.094, "B": 0.098, "S": 0.103}, "rms_displacement_along_one_axis_at_0_K_Å": {"Pr": 0.037, "B": 0.061, "S": 0.054}, "rms_displacement_by_axis_at_298_K_Å": {"Pr": {"a": 0.097, "b": 0.1, "c": 0.085}, "B": {"a": 0.105, "b": 0.095, "c": 0.095}, "S": {"a": 0.109, "b": 0.102, "c": 0.096}}}, "structure": {"cell": {"a": 7.676, "b": 6.034, "c": 8.99}, "sites": [["Pr", "4a", 0.1144, 0.0713, 0], ["B", "4a", 0.146, 0.5963, 0.1715], ["S", "4a", -0.0017, 0.4039, 0.5133], ["S", "4a", 0.1725, 0.8348, 0.2937], ["S", "4a", 0.2041, 0.8665, 0.7022]], "relaxed_in": "r²SCAN", "starting_structure": "a measured one from the Crystallography Open Database"}, "ground_state": {"method": "r²SCAN", "program": "our DFT code", "energy_above_hull_meV_per_atom": 0, "magnetic_order_without_4f_moments": "none"}, "notes_on_the_results": {"notes": ["For the interpolation, each force constant, apart from the dipoles' part, which is summed by Ewald's method, is shared among its pair's periodic images, with weights that fall as the seventh power of their distance, and the shares are then adjusted to meet Born and Huang's conditions of rotational invariance and zero stress. That leaves the modes at the superlattice's own wavevectors as they were calculated.", "The zone's boundary is listed only where a wave doubles the cell. The softest mode there has 70% of its kinetic energy on Pr and 29% on S. Pr moves furthest.", "The dispersion's lines are in the reciprocal axes of the conventional cell, and run from Γ up to the wave that doubles the primitive cell. A point with * is interpolated, which is least sure for the lowest branches, and can make a real mode imaginary, or an imaginary one real. At ζ = 0 the longitudinal modes have their shift for that direction."]}, "run_times": {"this_property": ["Our DFT code, r²SCAN single point (20 atoms, 64 k-points): 32 s on 4 vCPUs (AMD EPYC).", "Our DFT code, r²SCAN single point, 136 runs: from 9 s (20 atoms, 64 k-points) to 43 s (40 atoms, 32 k-points) on 16 vCPUs (AMD EPYC), summing to 54 min.", "Our DFT code, r²SCAN DFPT permittivity and Born charges with their ground state (20 atoms, 54 k-points, 96-point k-mesh for the field's response in a reduced basis): 2.6 min on 16 vCPUs (AMD EPYC).", "phonopy, phonon spectrum and thermal properties from given force constants (20 atoms): 3 s on 4 vCPUs (AMD EPYC).", "phonopy, phonon spectrum and thermal properties from given force constants (20 atoms): 24 s on 1 vCPU (Intel Xeon).", "phonopy, phonon density of states from given force constants (20 atoms): 5 s on 1 vCPU (Intel Xeon).", "phonopy, phonon dispersion from given force constants (20 atoms): 1 s on 1 vCPU (Intel Xeon).", "Together these used 15 vCPU-hours."]}}